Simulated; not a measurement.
{"property": "XPS core-level shifts at a defect", "host": "rock-salt MgO", "formula": "MgO", "space_group": "Fm-3m", "defect": "Sc on a site of Mg next to a vacancy of Mg", "symbol": "Sc_Mg–v_Mg(-1)", "charge": -1, "series": ["Core-level shifts of Sc in rock-salt MgO", "Core-level shifts of the host's atoms around a guest on a site of Mg next to a vacancy of Mg in rock-salt MgO"], "method": "Every value is calculated by DFT, and not measured, in the plane-wave PAW program VASP 6.6.1. The cell has 160 sites, on a lattice from r²SCAN in our DFT code, with one mean-value k-point, a cutoff of 410 eV and the PAW files Mg_GW, O and Sc_sv. The start is the lowest state of this charge in an earlier search of many sites, shapes and spins, in r²SCAN and HSE06. Its relaxation is in the meta-GGA r²SCAN, as a closed shell. That state's bonds, charges and core levels are used to choose at most three atoms, within 5.5 Å of the defect. On that structure, r²SCAN, the screened hybrid HSE06 and the GGA PBEsol give each one's binding energy as the difference of two total energies (ΔSCF), without and with a whole core hole. Its electron leaves the cell, the valence electrons relax, and the atoms and the other core electrons are held. The hole has no spin, and there is no spin–orbit coupling. Such an energy holds a constant of the PAW file, so only its shift is given, from a reference in the same supercell. Our own code aligns each cell with the perfect one by its far atoms' core levels, and takes out the potential of a charged defect's images, as Kumagai and Oba's point charges (Phys. Rev. B 89, 195205) in the crystal's calculated static permittivity. Bader charges are from critic2, with the smooth valence density summed in the whole density's basins, so they can differ from all-electron ones. The warm-ups start from neutral atoms' density, which in a charged cell draws a harmless warning from VASP's mixer (BRMIX).", "definitions": "A positive shift is to a higher binding energy. It's that between two peaks of one sample, with one Fermi level, in the limit of few defects. A defect that moves the Fermi level also moves all the peaks together, which isn't counted. A charged defect's own potential is counted, with no screening by free carriers or by a nearby defect of the other sign. The initial-state part is from the Kohn–Sham core level in the ground state, and the screening part is the rest, which is negative where the electrons screen the hole better than at the reference. The final state is the one that an SCF with a closed shell reached, and there are no satellites, widths or intensities. Few atoms lie beside a dilute defect, so a shift doesn't show that its peak could be seen. A small v is a vacancy.", "lab_check": "This method missed its lab check, whose mark was a mean miss of 25%. On 36 shifts of a host's atom with one or two known bonds changed, r²SCAN's mean miss was 0.63 eV, or 56% of the measured shifts' mean size (59% in HSE06 and 52% in PBEsol). Of the 34 that were measured at 0.3 eV or more, it gave 33 the right sign and 1 almost no shift, but it gave the smaller shift of Si–H in silicon the wrong sign. All are lines of O, C, Si, Ge or As, so no metal's line was checked, and none was measured at a lone defect in a bulk crystal. They are of the same bond at a surface, at an interface or in a film, where its strain, screening and charge differ. Our shift was too large in 13 of the 14 where our defect was charged (mostly O–H), and too small in 15 of the 22 where it was neutral. On 6 shifts between two forms of a guest, mostly in heavily doped or implanted samples, r²SCAN's mean miss was 2.55 eV (89%), with every sign right. Most of that miss is from two shifts in SiO₂ between forms of opposite charge, which it made about 2.5 times too large.", "known_error": "In our tests in r²SCAN, a cell about twice as large moved 35 shifts at 16 charged defects by a mean 0.02 eV (1.5% of their mean size) and at most 0.08, and 12 shifts at 6 neutral ones by a mean 0.04 eV (6%) and at most 0.15, at a deep defect in silicon. A cutoff of 600 eV with harder PAW files for the light elements moved 20 shifts by a mean 0.01 eV (0.7%). Like atoms' core levels in the perfect cells differ by up to 0.04 eV, and mostly by under 0.01, so a shift of under 0.1 eV means little. Searching 61 defects again, with three times the random moves, found a lower state at 7 of their 183 stable charges (4%).", "lines": [{"line": "Sc 2p", "atom": "Sc1", "which": "the defect's own Sc", "neighbours_in_r²SCAN": "6 O at 2.03 to 2.19 Å", "Bader_charge_in_r²SCAN_e": 2.01, "against": "the line of Sc_Mg(+1) in the same crystal", "shift_eV": {"r²SCAN": -0.93, "HSE06": -0.93, "PBEsol": -0.91}, "agreement_between_methods": "The three methods agree on the sign. They span 0.02 eV, or 2% of their mean size.", "parts_in_r²SCAN_eV": {"initial_state": -0.93, "screening": 0.0}, "alignment_and_images_included_in_r²SCAN_eV": -0.79, "reference_sites_in_r²SCAN": [{"neighbours": "6 O at 2.10 Å", "Bader_charge_e": 2.01}]}, {"line": "O 1s", "atom": "O3", "which": "the O whose bonds the defect changes most, or one of several such, which is on or near a site of its own, 2.0 Å from the nearest part of the defect", "neighbours_in_r²SCAN": "4 Mg at 2.00 to 2.11 Å and 1 Sc at 2.03 Å", "Bader_charge_in_r²SCAN_e": -1.55, "against": "the line of O in the perfect crystal", "shift_eV": {"r²SCAN": -0.67, "HSE06": -0.63, "PBEsol": -0.64}, "agreement_between_methods": "The three methods agree on the sign. They span 0.04 eV, or 6% of their mean size.", "parts_in_r²SCAN_eV": {"initial_state": -0.46, "screening": -0.21}, "alignment_and_images_included_in_r²SCAN_eV": -0.39, "reference_sites_in_r²SCAN": [{"neighbours": "6 Mg at 2.10 Å", "Bader_charge_e": -1.67}]}, {"line": "O 1s", "atom": "O9", "which": "of the O at and around the defect, the one with the largest initial-state shift, which is on or near a site of its own, 2.2 Å from the nearest part of the defect", "neighbours_in_r²SCAN": "5 Mg at 1.98 to 2.05 Å", "Bader_charge_in_r²SCAN_e": -1.64, "against": "the line of O in the perfect crystal", "shift_eV": {"r²SCAN": -1.15, "HSE06": -1.13, "PBEsol": -1.1}, "agreement_between_methods": "The three methods agree on the sign. They span 0.05 eV, or 4% of their mean size.", "parts_in_r²SCAN_eV": {"initial_state": -1.23, "screening": 0.08}, "alignment_and_images_included_in_r²SCAN_eV": -0.37, "reference_sites_in_r²SCAN": [{"neighbours": "6 Mg at 2.10 Å", "Bader_charge_e": -1.67}]}], "structure_in_r²SCAN": {"shape": "One Sc lies on a 6-fold site of Mg, with 6 O at 2.03 to 2.19 Å. A 6-fold site of Mg is empty, 2.86 Å from the Sc.", "largest_force_eV_per_Å": 0.03, "nearest_and_most_shifted_atoms": {"columns": "atom, x, y and z (Å from the defect's middle), Bader charge (e), and initial-state shift (eV; Mg 2p, O 1s and Sc 2p) from its own site in the perfect crystal, or for one of the defect's own atoms from its reference", "rows": ["Sc1 0.000 1.011 -1.010 +2.01 -0.93", "O2 0.000 1.233 1.011 -1.55 -0.46", "O3 0.001 -1.011 -1.232 -1.55 -0.46", "O4 -2.107 1.088 -1.088 -1.61 +0.19", "O5 2.108 1.089 -1.088 -1.61 +0.19", "O6 0.002 1.104 -3.200 -1.62 +0.03", "O7 0.001 3.201 -1.103 -1.62 +0.03", "O8 -0.001 -1.006 3.250 -1.64 -1.22", "O9 -0.001 -3.251 1.005 -1.64 -1.23", "O10 2.245 -1.001 1.003 -1.64 -1.16", "O11 -2.245 -1.002 1.001 -1.64 -1.16", "Mg12 -0.001 -3.044 3.043 +1.67 -0.53", "Mg13 2.034 -1.014 3.048 +1.67 -0.52", "Mg14 2.035 -3.048 1.014 +1.67 -0.52", "Mg15 -2.035 -1.013 3.048 +1.67 -0.52", "Mg16 -2.035 -3.048 1.013 +1.67 -0.52", "Mg17 -0.002 -1.011 5.230 +1.66 -0.65", "Mg18 0.000 -5.230 1.011 +1.66 -0.65", "Mg19 -4.227 -1.016 1.014 +1.66 -0.63", "Mg20 4.228 -1.015 1.017 +1.66 -0.63"]}, "references": {"Sc_Mg(+1)": "One Sc lies on a 6-fold site of Mg, with 6 O at 2.10 Å."}, "primitive_cell_Å": ["2.1019 -2.1019 0.0000", "-2.1019 0.0000 -2.1019", "2.1019 2.1019 0.0000"], "supercell_matrix": [[1, 4, 5], [-1, -2, 3], [3, -2, -1]], "nearest_image_Å": 12.6}, "run_times": ["r²SCAN relaxation in VASP, with core levels and a triplet's single point, 2 runs (159 to 160 atoms): 406 to 546 s each on 16 vCPUs (Intel Xeon).", "r²SCAN relaxation of the perfect cell in VASP, with core levels and Bader charges (160 atoms): 262 s on 16 vCPUs (AMD EPYC).", "r²SCAN single point in VASP, and its Bader charges in critic2, 3 runs (159 to 160 atoms): 163 to 300 s each on 16 vCPUs (AMD EPYC, Intel Xeon).", "r²SCAN single points without a core hole and with each, in VASP, from a semilocal warm-up, 3 runs (159 to 160 atoms): 268 to 708 s each on 16 vCPUs (AMD EPYC, Intel Xeon).", "HSE06 single point without a core hole, in VASP, from a semilocal warm-up, 3 runs (159 to 160 atoms): 462 to 471 s each on 16 vCPUs (AMD EPYC, Intel Xeon).", "HSE06 single point with a core hole, in VASP, from a semilocal warm-up, 5 runs (159 to 160 atoms): 542 to 730 s each on 16 vCPUs (AMD EPYC).", "PBEsol single points without a core hole and with each, in VASP, from a semilocal warm-up, 3 runs (159 to 160 atoms): 115 to 600 s each on 16 vCPUs (AMD EPYC).", "PBEsol single point without a core hole, in VASP, from a semilocal warm-up (160 atoms): 59 s on 16 vCPUs (AMD EPYC)."]}